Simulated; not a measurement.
{"formula": "SrCaCu4Al2", "space_group": "P-6m2", "property": "optical response and colour of a metal", "method": {"name": "r²SCAN", "program": "dft", "known_error": "In our tests on 21 metals, its reflectance near 633 nm missed the measured one by 4 percentage points in the median, but by 19 to 28 in copper, TiN and AuAl₂, and in an earlier test by 38 in VN."}, "notes": ["The spectrum is that of independent particles, without local fields or spin–orbit coupling. The free electrons' damping isn't calculated, but taken as 0.1 eV. The transitions between bands are smeared by 0.1 eV, and their lifetimes, which would smooth peaks and dips, are left out.", "A reflectance is a flat surface's at normal incidence, and the colour is that of its mirror reflection in daylight. They and ε are means over polarisations. The film is free-standing and has that mean ε, and the sunlight is AM1.5G. The sphere is far smaller than the wavelength, and a value for a range is a mean over photon energy.", "r²SCAN puts the filled d bands of Cu too high, so any transitions from them begin too low, in a true metal by some tenths of an eV.", "The lowest plasmon is taken as the first energy at which ε₁ rises through zero with an ε₂ under 2, or under 5 if that zero is sharp. The strongest peak of energy loss can lie far higher."], "values": {"unscreened_plasma_energy_of_free_electrons_eV": 5.89, "least_unscreened_plasma_energy_over_polarisations_eV": 2.72, "polarisation_of_plasmon_and_onset": "across c", "lowest_plasmon_eV": 3.26, "interband_onset_eV": null, "width_of_clear_window_above_plasmon_eV": 0.0, "reflectance_percent": {"450 nm": 59, "550 nm": 62, "633 nm": 63, "650 nm": 64}, "permittivity_at_633_nm": {"ε1": -8.5, "ε2": 8.7}, "interband_ε2": {"0.5 eV": 29, "0.75 eV": 12, "1 eV": 10, "1.25 eV": 16, "1.5 eV": 9.5, "2 eV": 7.8, "3 eV": 3.2, "5 eV": 4.7}, "plasmonic_quality_−ε1/ε2_at_633_nm": 0.99, "colour_CIELAB": {"L*": 83, "a*": -1, "b*": 4, "C*": 4}, "sunlight_absorbed_by_an_opaque_piece_percent": 31, "daylight_through_a_10_nm_film_percent": 48, "width_of_hyperbolic_range_eV": 0.15, "absorption_of_a_small_sphere_in_water_um2_per_um3": {"400 to 700 nm": 43, "700 to 1350 nm": 4.6}, "mean_interband_ε2_from_800_to_2500_nm": 13}, "structure": {"cell": {"a": 4.238, "c": 10.386}, "sites": [["Sr", "1a", 0, 0, 0], ["Ca", "1d", "1/3", "2/3", 0.5], ["Cu", "2g", 0, 0, 0.2926], ["Cu", "2h", "1/3", "2/3", 0.2254], ["Al", "2i", "2/3", "1/3", 0.2611]], "relaxed_in": "r²SCAN", "starting_structure": "a calculated one from the Open Quantum Materials Database"}, "ground_state": {"method": "r²SCAN", "program": "dft", "energy_above_hull_meV_per_atom": 1, "magnetic_order": "none"}, "notes_on_the_results": {"notes": ["The free electrons' plasma energy is 5.89 eV (6.9 across c and 2.7 along c). The plasmon is given for light polarised across c, where the crystal conducts best. With the transitions between bands, the lowest plasmon lies at 3.26 eV, where that polarisation's ε₁ rises through zero and ε₂, with the free electrons' part, is 2.6. With such a loss a zero counts only if its width is under a fifth of its energy, and this one's width is 0.53 eV. By axis, the lowest plasmons are: 3.26 eV across c and none under 8 eV (a zero at 0.81 eV is too damped) along c.", "Up to 8 eV, the mean ε₂ of the transitions between bands has local peaks of 16 at 1.2 eV and 7.7 at 4.1 eV. For light polarised across c, the ε₂ of the transitions between bands is already over 1 at 0.3 eV, the lowest energy that is looked at, so no onset is given. It is over 1 at the plasmon, so no clear window, in which it would stay under 1, opens there.", "At 633 nm, by axis, ε is −12 + 9.2i across c and −2.0 + 7.7i along c. Depending on the polarisation, it reflects 73% across c and 44% along c, a contrast of 28 points by the unrounded values.", "Between 0.5 and 5 eV, a small sphere of it in water absorbs with its most prominent peak at 2.91 eV, where its cross-section for each volume is 101 μm² per μm³ and ε is −3.3 + 2.3i for the polarisation that absorbs most. The sphere's plasmon needs ε₁ near −3.5 and a small ε₂.", "From 0.90 eV to 1.05 eV the crystal is hyperbolic: ε₁ is negative for one polarisation and positive for another, and in both larger in size than ε₂. The loss matters least at 0.96 eV, where ε is −57 + 15i across c and 14 + 10i along c. Its lower end is set by the positive ε₁, and just beyond it ε is 7.3 + 8.0i along c. Its upper end is set by the positive ε₁, and just beyond it ε is 19 + 20i along c."]}, "run_times": {"this_property": ["r²SCAN single point with independent-particle optics (8 atoms, 500 k-points, 57 empty bands, k·p interpolation between the k-points): 22 min on 4 vCPUs (AMD EPYC)."]}}